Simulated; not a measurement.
{"formula": "C10H6Cu3N16O4", "space_group": "P2_1/c", "property": "altermagnetism and spin splitting", "method": {"name": "r²SCAN+rVV10", "program": "dft", "known_error": "Its classing of a given order agreed with a second analysis for all 137 antiferromagnets in our tests, so it is as sure as the calculated order and structure."}, "notes": ["The remaining notes are on the crystal's structure and ground state.", "r²SCAN makes azides too stable beside N₂. So an azide can seem stable though the real one would release energy by giving off N₂.", "Without a U, the gap in r²SCAN+rVV10 of a compound with moments on an open d shell can be several times too narrow.", "r²SCAN+rVV10 can choose the wrong magnetic order, or give one to a crystal that really has none."], "structure": {"cell": {"a": 7.354, "b": 14.802, "c": 9.167, "beta": 122.14}, "sites": [["Cu", "2a", 0, 0, 0], ["Cu", "4e", 0.1386, 0.0164, 0.705], ["C", "4e", 0.2348, 0.6698, 0.6655], ["C", "4e", 0.3855, 0.1772, 0.6911], ["C", "4e", 0.4217, 0.7198, 0.7583], ["C", "4e", 0.4318, 0.5474, 0.6765], ["C", "4e", 0.4404, 0.0467, 0.1178], ["O", "4e", 0.2724, 0.0911, 0.0346], ["O", "4e", 0.3747, 0.5705, 0.3481], ["N", "4e", 0.0499, 0.0451, 0.2348], ["N", "4e", 0.066, 0.1261, 0.254], ["N", "4e", 0.0787, 0.596, 0.968], ["N", "4e", 0.0856, 0.2028, 0.2724], ["N", "4e", 0.2421, 0.5833, 0.6263], ["N", "4e", 0.2606, 0.5958, 1.0011], ["N", "4e", 0.3824, 0.091, 0.7336], ["N", "4e", 0.4382, 0.5975, 0.0423], ["H", "4e", 0.0781, 0.6972, 0.6251], ["H", "4e", 0.2318, 0.2108, 0.6173], ["H", "4e", 0.4172, 0.7109, 0.2935]], "relaxed_in": "r²SCAN+rVV10", "starting_structure": "a measured one from the Crystallography Open Database"}, "values": {"is_altermagnet": false, "largest_spin_moment_within_a_sphere_μB": 0.59, "best_other_order_less_best_altermagnet_meV_per_magnetic_atom": -4.7}, "ground_state": {"method": "r²SCAN+rVV10", "program": "dft", "energy_above_hull_meV_per_atom": 362, "magnetic_order": "antiferromagnetic"}, "notes_on_the_results": {"notes": ["In the calculated order, spins are parallel out to 3.37 Å, and opposed in all of the Cu2–Cu2 pairs at 5.21 Å and in all of the Cu1–Cu2 pairs at 5.41 Å. An element's sites are numbered as they come in the structure. The real crystal's pattern can be another.", "It isn't an altermagnet, since a translation takes one spin's atoms to the other's, which makes the two spins' bands the same at every k-point. Of the orders that were searched, the best altermagnet lies 4.7 meV per Cu higher. That compares the best order of each sort on the structure and k-points of the search's rougher runs, and so leaves out what each gains by relaxing.", "The remaining notes are on the crystal's structure and ground state.", "Its volume ends 6% smaller than in the measured structure from which it began. The calculation leaves out thermal and zero-point expansion."]}}